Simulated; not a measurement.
{"formula": "CaIr4In2Sn4", "space_group": "I-42m", "property": "band gap", "method": {"name": "HSE06, without phonons or spin–orbit coupling, but for the values that name the coupling", "program": "dft", "known_error": "In our tests on nine compounds of Pd, Pt or Ir without moments, none an oxide, fluoride or chloride, HSE06 missed the measured gap by 0.3 eV on average, either way."}, "notes": ["In our tests on eight semiconductors of Ru or Ir, HSE06's gaps were 0.3 eV wider than measured on average, and r²SCAN's were the nearer in six.", "HSE06's band edges were sought on its k-mesh, at points where the ground state's bands lie at or near their edges, and where its own levels pointed to a narrower gap. So a place that symmetry doesn't fix is usually taken from those bands, and is only rough.", "The change that spin–orbit coupling makes to the gap is from HSE06 made self-consistent with it.", "Coordinates of k are in the reciprocal axes of the conventional cell."], "caution": "Some of these results are doubtful; see the notes after them.", "structure": {"cell": {"a": 6.998, "c": 9.658}, "sites": [["Ca", "2a", 0, 0, 0], ["Ir", "8i", 0.17, 0.17, 0.417], ["In", "4c", 0, 0.5, 0], ["Sn", "8i", 0.1766, 0.1766, 0.7029]], "relaxed_in": "r²SCAN", "starting_structure": "a calculated one, made by putting other elements into a structure from the Materials Project or the Crystallography Open Database and relaxing it with the learned potential PET-OMat"}, "values": {"band_gap_eV": 0.08, "gap_type": "indirect", "valence_top_at": "near k = (0.03, 0, 0.5)", "conduction_bottom_at": "Γ", "least_direct_gap_eV": 0.45, "least_direct_gap_at": "Γ", "band_gap_with_spin_orbit_eV": 0.0}, "ground_state": {"method": "r²SCAN", "program": "dft", "energy_above_hull_meV_per_atom": 0, "band_gap_eV": 0.0, "band_gap_with_spin_orbit_eV": 0.0, "magnetic_order": "none"}, "notes_on_the_results": {"notes": ["With the coupling, any gap is under 0.05 eV.", "The remaining notes are on the crystal's structure and ground state.", "The ground state's bands, in r²SCAN, touch or overlap only slightly, and that functional can close a real gap.", "Spin–orbit coupling takes the ground state's density of states at the Fermi level from 0.06 to 0.11 per eV per atom."]}, "run_times": {"this_property": ["HSE06 single point with band energies, 4 runs (11 atoms, 75 k-points): from 48 s (bands at 3 k-points) to 2.7 min (bands at 10 k-points) on 16 vCPUs, summing to 5.9 min.", "HSE06+SOC single point with band energies (11 atoms, 75 k-points, bands at 2 k-points): 3.9 min on 32 vCPUs (AMD EPYC).", "Together these used 3.7 vCPU-hours."]}}